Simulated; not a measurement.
{"formula": "Sc5PtCu4", "space_group": "P4/mmm", "property": "Bader charges", "method": {"name": "r²SCAN, with Bader's analysis of the density", "program": "our DFT code", "known_error": "In our tests on over 100 crystals, our DFT code's and VASP's mean charges of an element differed by 0.01 e in the median, and by about 0.3 e at most, in perchlorates, where our DFT code's match a calculation with all the electrons."}, "notes": ["Sites are numbered by element in the order of the structure's list, and are given only where an element's atoms differ by 0.05 e or more.", "A Bader charge is not an oxidation state: in a salt it's usually smaller, and in an alloy it also counts how the atoms share the space.", "Our own script averages the atoms' charges, and gives any maximum of the density on a bond between two like atoms of a non-metal or metalloid to those atoms.", "Electrons between the atoms, as in an electride, count as an atom's unless the density has a maximum there.", "The values leave out spin–orbit coupling."], "values": {"mean_charges_e": {"Sc": 1.53, "Pt": -1.84, "Cu": -1.46}, "charges_of_unlike_sites_e": {"Sc1": 1.49, "Sc2": 1.5, "Sc3": 1.59, "Cu1": -1.49, "Cu2": -1.42}, "mean_basin_volumes_Å3": {"Sc": 11.3, "Pt": 26.0, "Cu": 22.2}}, "structure": {"cell": {"a": 3.25, "c": 16.201}, "sites": [["Sc", "1a", 0, 0, 0], ["Sc", "2g", 0, 0, 0.1994], ["Sc", "2g", 0, 0, 0.3986], ["Pt", "1d", 0.5, 0.5, 0.5], ["Cu", "2h", 0.5, 0.5, 0.0983], ["Cu", "2h", 0.5, 0.5, 0.2992]], "relaxed_in": "r²SCAN", "starting_structure": "a calculated one from the Alexandria database"}, "ground_state": {"method": "r²SCAN", "program": "our DFT code", "energy_above_hull_meV_per_atom": 20, "magnetic_order": "none"}, "run_times": {"this_property": ["Our DFT code, r²SCAN single point with Bader charges (10 atoms, 484 k-points): 28 s on 4 vCPUs (AMD EPYC)."]}}